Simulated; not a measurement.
{"formula": "Gd2NiO4", "space_group": "I4/mmm", "property": "infrared spectrum", "method": {"name": "r²SCAN+U (U = 2.4 eV on Ni), from the harmonic vibrations at Γ and the Born charges, with those charges from Berry phases, and with the electronic permittivity in HSE06", "program": "dft", "known_error": "In our tests of r²SCAN on 200 measured infrared and Raman lines of 41 crystals, half of the frequencies were within 1.6% and nine in ten within 7%, soft ones worst, but no intensity was compared with a measurement; none of those tests was on a magnet."}, "notes": ["In our tests HSE06's electronic permittivity was 5% below the measured one in MnO, and 7 to 25% below PBEsol+U's in four oxides.", "By symmetry, the optical modes are 2A1g + 2Eg, seen in Raman spectra alone; 3A2u + 4Eu, seen in infrared spectra alone; and B2u, seen in neither.", "Only a few kinds of bond are examined in naming a mode's motion, so it may also stretch others.", "The magnetic order has less symmetry than the atoms, and the modes are averaged over its domains, so any splitting that it causes is left out.", "The lines are at their harmonic, transverse frequencies, and a negative one is imaginary. Stability away from Γ wasn't calculated. Intensities are areas, averaged over directions and for a mole of the formula as it's written. A relative one has the largest as 100, and is null where symmetry forbids the line. Brackets give the direction of the field that is absorbed. Only the main shares of the kinetic energy are given.", "The remaining notes are on the crystal's structure and ground state.", "In our tests on oxides, the gap in r²SCAN with a U missed measured ones by 0.5 eV on average, and was about as often too wide as too narrow.", "r²SCAN+U can choose the wrong magnetic order, or give one to a crystal that really has none."], "structure": {"cell": {"a": 3.799, "c": 11.915}, "sites": [["Gd", "4e", 0, 0, 0.3645], ["Ni", "2a", 0, 0, 0], ["O", "4c", 0, 0.5, 0], ["O", "4e", 0, 0, 0.1804]], "relaxed_in": "r²SCAN+U (U = 2.4 eV on Ni)", "starting_structure": "a calculated one from the Alexandria database"}, "values": {"infrared_active_lines": 7, "strongest_line_cm-1": null, "as_calculated_for_the_unstable_structure": {"strongest_line_cm-1": 273, "its_intensity_km_per_mol": 1813, "total_intensity_km_per_mol": 5242, "highest_polar_longitudinal_frequency_cm-1": 795, "lines": [{"frequency_cm-1": -54, "symmetry": "Eu (⊥ c)", "relative_intensity": 74, "raman_active": false, "kinetic_energy": "O 78%, Gd 16%"}, {"frequency_cm-1": 25, "symmetry": "Eg", "relative_intensity": null, "raman_active": true, "kinetic_energy": "Gd 92%"}, {"frequency_cm-1": 169, "symmetry": "A2u (∥ c)", "relative_intensity": 3, "raman_active": false, "kinetic_energy": "Ni 77%, Gd 20%"}, {"frequency_cm-1": 206, "symmetry": "Eu (⊥ c)", "relative_intensity": 2, "raman_active": false, "kinetic_energy": "Ni 47%, O 41%"}, {"frequency_cm-1": 232, "symmetry": "A1g", "relative_intensity": null, "raman_active": true, "kinetic_energy": "Gd 100%"}, {"frequency_cm-1": 242, "symmetry": "Eg", "relative_intensity": null, "raman_active": true, "kinetic_energy": "O 92%"}, {"frequency_cm-1": 259, "symmetry": "B2u", "relative_intensity": null, "raman_active": false, "kinetic_energy": "O 100%"}, {"frequency_cm-1": 273, "symmetry": "A2u (∥ c)", "relative_intensity": 100, "raman_active": false, "kinetic_energy": "O 84%"}, {"frequency_cm-1": 343, "symmetry": "Eu (⊥ c)", "relative_intensity": 56, "raman_active": false, "kinetic_energy": "O 83%, Ni 17%"}, {"frequency_cm-1": 518, "symmetry": "A1g", "relative_intensity": null, "raman_active": true, "kinetic_energy": "O 100%", "motion": "stretches Ni–O"}, {"frequency_cm-1": 545, "symmetry": "A2u (∥ c)", "relative_intensity": 24, "raman_active": false, "kinetic_energy": "O 99%", "motion": "stretches Ni–O"}, {"frequency_cm-1": 763, "symmetry": "Eu (⊥ c)", "relative_intensity": 30, "raman_active": false, "kinetic_energy": "O 84%, Ni 16%", "motion": "stretches Ni–O"}]}}, "ground_state": {"method": "r²SCAN+U", "program": "dft", "energy_above_hull_meV_per_atom": 144, "magnetic_order": "antiferromagnetic"}, "notes_on_the_results": {"notes": ["No line or strength counts as a value, since the structure is unstable.", "The Born charges, as means over directions and each element's atoms, are 4.05 for Gd, 1.67 for Ni and −2.44 for O. A line's dipole needn't follow from the mean Born charges, since their principal values run from −3.35 to −2.14 for O.", "An imaginary frequency means that in r²SCAN+U the crystal would distort along that vibration. Moving the atoms along the vibration at 54i cm⁻¹ would lower the space group to Imm2 or Fmm2, or further, depending on how its components are combined.", "The remaining notes are on the crystal's structure and ground state.", "Another structure of this formula, one built by analogy in space group Cmce, lies 51 meV per atom below the crystal."]}, "run_times": {"this_property": ["r²SCAN+U finite-difference Γ-point phonons with their ground state (14 atoms, 96 k-points, spin-polarised): 8.3 min on 16 vCPUs (AMD EPYC).", "r²SCAN+U single point with Berry-phase polarisation, 11 runs (14 atoms, 6×6×6 k-mesh, spin-polarised): 48 s to 2.3 min each on 16 vCPUs (AMD EPYC), summing to 18 min.", "HSE06 single point (14 atoms, 36 k-points, spin-polarised): 23 s on 16 vCPUs (AMD EPYC).", "HSE06 DFPT permittivity and Born charges with their ground state (14 atoms, 36 k-points, spin-polarised): 6.5 min on 32 vCPUs (AMD EPYC).", "Together these used 11 vCPU-hours."]}}